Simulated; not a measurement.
{"formula": "Ba2LaSbO6", "space_group": "R-3", "property": "Raman spectrum", "method": {"name": "harmonic modes at Γ, from force constants, Born charges and Raman tensors by perturbation theory in r²SCAN, with Placzek's formula for a powder's areas at 532 nm and 300 K, off resonance", "program": "The DFT code, with our own scripts for the modes, their symmetries and their areas", "known_error": "In our tests on 40 insulators, half of 110 measured Raman lines were met within 1.4%, and nine in ten within 7%; the line of largest area was the one that is measured strongest in 8 of 10 crystals (whose spectra we took from memory), and no efficiency was set against a measured one."}, "notes": ["Strongest means of largest area. Widths aren't calculated, and a narrow line may stand taller.", "Only a few kinds of bond are examined in naming a mode's motion, so it may also stretch others.", "The values leave out spin–orbit coupling.", "The remaining notes are on the crystal's structure and ground state.", "The gap in r²SCAN is typically 20 to 30% too narrow, by our tests."], "caution": "Some of these results are doubtful; see the notes after them.", "values": {"lines_allowed_by_symmetry": 8, "strongest_line_cm-1": 527, "strongest_line_percent_of_area": 32, "strongest_line_efficiency_1e-9_per_cm_per_sr": 100, "total_efficiency_1e-9_per_cm_per_sr": 330, "lines": [{"frequency_cm-1": 35, "symmetry": "Eg", "area_percent_of_strongest": null, "kinetic_energy_and_motion": "O 90%; turns SbO₆ groups"}, {"frequency_cm-1": 87, "symmetry": "Ag", "area_percent_of_strongest": 2, "kinetic_energy_and_motion": "Ba 99%"}, {"frequency_cm-1": 108, "symmetry": "Eg", "area_percent_of_strongest": 66, "kinetic_energy_and_motion": "Ba 90%"}, {"frequency_cm-1": 159, "symmetry": "Ag", "area_percent_of_strongest": 17, "kinetic_energy_and_motion": "O 100%; turns SbO₆ groups"}, {"frequency_cm-1": 352, "symmetry": "Ag", "area_percent_of_strongest": 1, "kinetic_energy_and_motion": "O 99%; bends SbO₆ groups"}, {"frequency_cm-1": 366, "symmetry": "Eg", "area_percent_of_strongest": 38, "kinetic_energy_and_motion": "O 100%; bends SbO₆ groups"}, {"frequency_cm-1": 527, "symmetry": "Eg", "area_percent_of_strongest": 100, "kinetic_energy_and_motion": "O 100%; stretches Sb–O antisymmetrically"}, {"frequency_cm-1": 721, "symmetry": "Ag", "area_percent_of_strongest": 88, "kinetic_energy_and_motion": "O 100%; stretches Sb–O symmetrically"}], "optical_modes_by_where_symmetry_allows_them": {"Raman": "4Ag + 4Eg", "infrared": "5Au + 5Eu"}, "mean_electronic_permittivity": 4.01}, "structure": {"cell": {"a": 6.14, "c": 14.852}, "sites": [["Ba", "6c", 0, 0, 0.2517], ["La", "3a", 0, 0, 0], ["Sb", "3b", 0, 0, 0.5], ["O", "18f", 0.031, 0.4669, 0.2441]], "relaxed_in": "r²SCAN", "starting_structure": "a calculated one from the Materials Project"}, "ground_state": {"method": "r²SCAN", "program": "dft", "energy_above_hull_meV_per_atom": 0, "magnetic_order": "none"}, "notes_on_the_results": {"notes": ["Its lines under 50 cm⁻¹ aren't counted among the strongest, in the shares or in the efficiencies. They lie close to the laser's own line, and their areas go nearly as the inverse square of an unsure frequency. As calculated, and in percent of the strongest line above 50 cm⁻¹, the area is 524 at 35 cm⁻¹.", "The line at 721 cm⁻¹ is 88% as strong as the strongest, so a small error could make them change places.", "A separate calculation of its harmonic spectrum, by frozen waves, found no imaginary mode at its own wavevectors."]}, "run_times": {"this_property": ["r²SCAN DFPT Γ-point phonons, permittivity and Born charges with their ground state (10 atoms, 4×4×4 k-mesh, further k-points of its own for the field's response): 22 s on 16 vCPUs (AMD EPYC).", "r²SCAN DFPT Raman tensors and χ⁽²⁾ with their ground state (10 atoms, 3×3×3 k-mesh, 5×5×5 k-mesh for the density and further k-points of its own for the field's response): 29 s on 16 vCPUs (AMD EPYC).", "Together these used 14 vCPU-minutes."]}}